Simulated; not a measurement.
{"material": "amorphous ZrO₂ on 4H-SiC", "family": "amorphous insulators on GaN and silicon carbide", "design": {"channel": "4H-SiC", "host": "Zr", "guest": null, "share": 0.1, "nitrogen": 0}, "what": "one periodic stack of amorphous ZrO₂ and 4H-SiC(0001), with two interfaces", "formula": "Zr31C120H24O74Si120", "method": "Quenched from the melt with the learned potential PET-MAD, and partly relaxed in r²SCAN with the channel's inner planes held. The barriers use this stack's line-up, HSE06 edges for the channel, and dielectric-dependent PBE0 edges for the vibrating glass. The channel is two mirrored halves, whose backs are capped with hydrogen and face each other across a gap.", "check_against_measurements": {"summary": "Barriers for holes were compared with 18 photoemission values from three groups, mostly of simple oxides on GaN. A change of insulator within one group's values was 0.63 eV off, against 1.03 eV for predicting no change, but among the metal oxides alone it was hardly better than predicting no change. Barriers for electrons failed the same check (1.6 eV off, no better than no change), and oxynitrides, the interface's own dipole and the other properties are unchecked.", "properties": {"barrier for holes": {"bar": "missed, with an error in a change of 0.63 eV, where 0.5 was allowed and predicting no change gives 1.03", "least_change_taken_as_resolved": "0.65 eV"}}, "failed": {"barrier for electrons": "an error in a change of 1.63 eV, against a bar of 0.50 and 1.60 for predicting no change"}}, "known_limit": "Against 12 measured cases on GaN and SiC, ten of this method's conduction edges were within about 0.8 eV, as often high as low. MgO's was about 3 eV too low, and that of an oxide of Al and Ti 1.5 eV too high. So a change in the barrier for electrons between insulators was no better than predicting none.", "caveats": ["By our own rule, a cell is partly crystallised if its cations' strongest Bragg peak is over half a perfect crystal's. Glassy ones have 0.15 to 0.4 of it, and some lie between.", "The hybrid's gaps of these glasses can miss those of real films by about 2 eV either way. Silica's is 9.9 eV against a measured 8.9 (Afanas'ev and Stesmans, 2000), and MgO's barriers on GaN are 2.3 eV for holes and 0.1 for electrons, against a measured 1.2 and 2.8 (Supardan and colleagues, 2019)."], "quench_ps": 13.8, "partly_crystallised": false, "strongest_bragg_peak_of_the_cations": 0.418, "barriers_ev": {"electrons": -0.014, "holes": 2.325}, "r2scan_gap_at_one_k_point_ev": 2.251, "largest_force_left_ev_angstrom": 0.096, "structure_from_learned_potential": {"lattice_angstrom": [[9.228, 5.328, 0.0], [-9.228, 5.328, 0.0], [0.0, 0.0, 43.728]], "sites_fractional": [["Si", 0.0009, 0.4972, 0.6294], ["Si", 0.1659, 0.8313, 0.6275], ["Si", 0.999, 0.9989, 0.6263], ["Si", 0.1667, 0.3311, 0.6251], ["Si", 0.3341, 0.6667, 0.6269], ["Si", 0.3338, 0.1685, 0.6283], ["Si", 0.5004, 0.4992, 0.627], ["Si", 0.6673, 0.8334, 0.6269], ["Si", 0.5016, 0.9998, 0.6265], ["Si", 0.6664, 0.33, 0.6278], ["Si", 0.8335, 0.6666, 0.6273], ["Si", 0.834, 0.1631, 0.6275], ["C", 0.1653, 0.6643, 0.6132], ["C", 0.3333, 0.0001, 0.6137], ["C", 0.1674, 0.1651, 0.6121], ["C", 0.3336, 0.4999, 0.6124], ["C", 0.5001, 0.8329, 0.6124], ["C", 0.5011, 0.3324, 0.6129], ["C", 0.6668, 0.6659, 0.6129], ["C", 0.8331, 0.9993, 0.6118], ["C", 0.6685, 0.1651, 0.6128], ["C", 0.8345, 0.4985, 0.6141], ["C", 0.0009, 0.8323, 0.6126], ["C", 0.9991, 0.3317, 0.613], ["Si", 0.1658, 0.6659, 0.5697], ["Si", 0.3331, 0.0001, 0.5697], ["Si", 0.167, 0.1663, 0.5691], ["Si", 0.3335, 0.5002, 0.5692], ["Si", 0.5001, 0.8334, 0.5692], ["Si", 0.5002, 0.3331, 0.5696], ["Si", 0.6667, 0.6665, 0.5695], ["Si", 0.8331, 0.0001, 0.5691], ["Si", 0.6671, 0.1663, 0.5694], ["Si", 0.8337, 0.4997, 0.57], ["Si", 0.0002, 0.833, 0.5694], ["Si", 0.9994, 0.3331, 0.5695], ["C", 0.1667, 0.5, 0.5548], ["C", 0.3333, 0.8333, 0.5548], ["C", 0.1667, 1.0, 0.5548], ["C", 0.3333, 0.3333, 0.5548], ["C", 0.5, 0.6667, 0.5548], ["C", 0.5, 0.1667, 0.5548], ["C", 0.6667, 0.5, 0.5548], ["C", 0.8333, 0.8333, 0.5548], ["C", 0.6667, 1.0, 0.5548], ["C", 0.8333, 0.3333, 0.5548], ["C", 0.0, 0.6667, 0.5548], ["C", 0.0, 0.1667, 0.5548], ["Si", 0.1667, 0.5, 0.5115], ["Si", 0.3333, 0.8333, 0.5115], ["Si", 0.1667, 1.0, 0.5115], ["Si", 0.3333, 0.3333, 0.5115], ["Si", 0.5, 0.6667, 0.5115], ["Si", 0.5, 0.1667, 0.5115], ["Si", 0.6667, 0.5, 0.5115], ["Si", 0.8333, 0.8333, 0.5115], ["Si", 0.6667, 1.0, 0.5115], ["Si", 0.8333, 0.3333, 0.5115], ["Si", 0.0, 0.6667, 0.5115], ["Si", 0.0, 0.1667, 0.5115], ["C", 0.1667, 0.6667, 0.4971], ["C", 0.3333, 0.0, 0.4971], ["C", 0.1667, 0.1667, 0.4971], ["C", 0.3333, 0.5, 0.4971], ["C", 0.5, 0.8333, 0.4971], ["C", 0.5, 0.3333, 0.4971], ["C", 0.6667, 0.6667, 0.4971], ["C", 0.8333, 0.0, 0.4971], ["C", 0.6667, 0.1667, 0.4971], ["C", 0.8333, 0.5, 0.4971], ["C", 0.0, 0.8333, 0.4971], ["C", 0.0, 0.3333, 0.4971], ["Si", 0.1667, 0.6667, 0.4539], ["Si", 0.3333, 0.0, 0.4539], ["Si", 0.1667, 0.1667, 0.4539], ["Si", 0.3333, 0.5, 0.4539], ["Si", 0.5, 0.8333, 0.4539], ["Si", 0.5, 0.3333, 0.4539], ["Si", 0.6667, 0.6667, 0.4539], ["Si", 0.8333, 0.0, 0.4539], ["Si", 0.6667, 0.1667, 0.4539], ["Si", 0.8333, 0.5, 0.4539], ["Si", 0.0, 0.8333, 0.4539], ["Si", 0.0, 0.3333, 0.4539], ["C", 1.0, 0.5, 0.4397], ["C", 0.1667, 0.8333, 0.4397], ["C", 0.0, 0.0, 0.4397], ["C", 0.1667, 0.3333, 0.4397], ["C", 0.3333, 0.6667, 0.4397], ["C", 0.3333, 0.1667, 0.4397], ["C", 0.5, 0.5, 0.4397], ["C", 0.6667, 0.8333, 0.4397], ["C", 0.5, 1.0, 0.4397], ["C", 0.6667, 0.3333, 0.4397], ["C", 0.8333, 0.6667, 0.4397], ["C", 0.8333, 0.1667, 0.4397], ["Si", 1.0, 0.5, 0.3964], ["Si", 0.1667, 0.8333, 0.3964], ["Si", 0.0, 0.0, 0.3964], ["Si", 0.1667, 0.3333, 0.3964], ["Si", 0.3333, 0.6667, 0.3964], ["Si", 0.3333, 0.1667, 0.3964], ["Si", 0.5, 0.5, 0.3964], ["Si", 0.6667, 0.8333, 0.3964], ["Si", 0.5, 1.0, 0.3964], ["Si", 0.6667, 0.3333, 0.3964], ["Si", 0.8333, 0.6667, 0.3964], ["Si", 0.8333, 0.1667, 0.3964], ["C", 0.1667, 0.6667, 0.382], ["C", 0.3333, 0.0, 0.382], ["C", 0.1667, 0.1667, 0.382], ["C", 0.3333, 0.5, 0.382], ["C", 0.5, 0.8333, 0.382], ["C", 0.5, 0.3333, 0.382], ["C", 0.6667, 0.6667, 0.382], ["C", 0.8333, 0.0, 0.382], ["C", 0.6667, 0.1667, 0.382], ["C", 0.8333, 0.5, 0.382], ["C", 0.0, 0.8333, 0.382], ["C", 0.0, 0.3333, 0.382], ["H", 0.1667, 0.6667, 0.3575], ["H", 0.3333, 0.0, 0.3575], ["H", 0.1667, 0.1667, 0.3575], ["H", 0.3333, 0.5, 0.3575], ["H", 0.5, 0.8333, 0.3575], ["H", 0.5, 0.3333, 0.3575], ["H", 0.6667, 0.6667, 0.3575], ["H", 0.8333, 0.0, 0.3575], ["H", 0.6667, 0.1667, 0.3575], ["H", 0.8333, 0.5, 0.3575], ["H", 0.0, 0.8333, 0.3575], ["H", 0.0, 0.3333, 0.3575], ["Si", 0.0017, 0.5054, 0.9992], ["Si", 0.1663, 0.8377, 0.9994], ["Si", 0.0016, 0.0049, 0.0007], ["Si", 0.167, 0.3374, 0.9989], ["Si", 0.3318, 0.6669, 0.9986], ["Si", 0.3351, 0.172, 0.0016], ["Si", 0.5, 0.5027, 0.0002], ["Si", 0.6649, 0.8376, 0.0013], ["Si", 0.4984, 0.0017, 0.9997], ["Si", 0.6653, 0.3366, 0.9994], ["Si", 0.8329, 0.6693, 0.0005], ["Si", 0.8297, 0.1683, 0.9987], ["C", 0.167, 0.671, 0.0138], ["C", 0.3324, 0.002, 0.0142], ["C", 0.1666, 0.1707, 0.0144], ["C", 0.3331, 0.502, 0.0142], ["C", 0.4973, 0.8345, 0.0141], ["C", 0.5011, 0.3371, 0.015], ["C", 0.6674, 0.6705, 0.0144], ["C", 0.8341, 0.0042, 0.0143], ["C", 0.665, 0.1691, 0.0139], ["C", 0.834, 0.5031, 0.0138], ["C", 0.9995, 0.836, 0.0143], ["C", 0.9982, 0.3358, 0.0129], ["Si", 0.1668, 0.6675, 0.0571], ["Si", 0.3332, 0.9999, 0.0575], ["Si", 0.1665, 0.1677, 0.0576], ["Si", 0.3332, 0.5003, 0.0572], ["Si", 0.4991, 0.8332, 0.0574], ["Si", 0.5003, 0.3339, 0.0578], ["Si", 0.6668, 0.6672, 0.0576], ["Si", 0.8337, 0.0011, 0.0576], ["Si", 0.6664, 0.1672, 0.0572], ["Si", 0.8336, 0.5004, 0.0573], ["Si", 0.9999, 0.8336, 0.0576], ["Si", 0.9996, 0.3338, 0.0568], ["C", 0.1667, 0.5, 0.0719], ["C", 0.3333, 0.8333, 0.0719], ["C", 0.1667, 1.0, 0.0719], ["C", 0.3333, 0.3333, 0.0719], ["C", 0.5, 0.6667, 0.0719], ["C", 0.5, 0.1667, 0.0719], ["C", 0.6667, 0.5, 0.0719], ["C", 0.8333, 0.8333, 0.0719], ["C", 0.6667, 1.0, 0.0719], ["C", 0.8333, 0.3333, 0.0719], ["C", 0.0, 0.6667, 0.0719], ["C", 0.0, 0.1667, 0.0719], ["Si", 0.1667, 0.5, 0.1152], ["Si", 0.3333, 0.8333, 0.1152], ["Si", 0.1667, 1.0, 0.1152], ["Si", 0.3333, 0.3333, 0.1152], ["Si", 0.5, 0.6667, 0.1152], ["Si", 0.5, 0.1667, 0.1152], ["Si", 0.6667, 0.5, 0.1152], ["Si", 0.8333, 0.8333, 0.1152], ["Si", 0.6667, 1.0, 0.1152], ["Si", 0.8333, 0.3333, 0.1152], ["Si", 0.0, 0.6667, 0.1152], ["Si", 0.0, 0.1667, 0.1152], ["C", 0.1667, 0.6667, 0.1296], ["C", 0.3333, 0.0, 0.1296], ["C", 0.1667, 0.1667, 0.1296], ["C", 0.3333, 0.5, 0.1296], ["C", 0.5, 0.8333, 0.1296], ["C", 0.5, 0.3333, 0.1296], ["C", 0.6667, 0.6667, 0.1296], ["C", 0.8333, 0.0, 0.1296], ["C", 0.6667, 0.1667, 0.1296], ["C", 0.8333, 0.5, 0.1296], ["C", 0.0, 0.8333, 0.1296], ["C", 0.0, 0.3333, 0.1296], ["Si", 0.1667, 0.6667, 0.1728], ["Si", 0.3333, 0.0, 0.1728], ["Si", 0.1667, 0.1667, 0.1728], ["Si", 0.3333, 0.5, 0.1728], ["Si", 0.5, 0.8333, 0.1728], ["Si", 0.5, 0.3333, 0.1728], ["Si", 0.6667, 0.6667, 0.1728], ["Si", 0.8333, 0.0, 0.1728], ["Si", 0.6667, 0.1667, 0.1728], ["Si", 0.8333, 0.5, 0.1728], ["Si", 0.0, 0.8333, 0.1728], ["Si", 0.0, 0.3333, 0.1728], ["C", 1.0, 0.5, 0.187], ["C", 0.1667, 0.8333, 0.187], ["C", 0.0, 0.0, 0.187], ["C", 0.1667, 0.3333, 0.187], ["C", 0.3333, 0.6667, 0.187], ["C", 0.3333, 0.1667, 0.187], ["C", 0.5, 0.5, 0.187], ["C", 0.6667, 0.8333, 0.187], ["C", 0.5, 1.0, 0.187], ["C", 0.6667, 0.3333, 0.187], ["C", 0.8333, 0.6667, 0.187], ["C", 0.8333, 0.1667, 0.187], ["Si", 1.0, 0.5, 0.2303], ["Si", 0.1667, 0.8333, 0.2303], ["Si", 0.0, 0.0, 0.2303], ["Si", 0.1667, 0.3333, 0.2303], ["Si", 0.3333, 0.6667, 0.2303], ["Si", 0.3333, 0.1667, 0.2303], ["Si", 0.5, 0.5, 0.2303], ["Si", 0.6667, 0.8333, 0.2303], ["Si", 0.5, 1.0, 0.2303], ["Si", 0.6667, 0.3333, 0.2303], ["Si", 0.8333, 0.6667, 0.2303], ["Si", 0.8333, 0.1667, 0.2303], ["C", 0.1667, 0.6667, 0.2447], ["C", 0.3333, 0.0, 0.2447], ["C", 0.1667, 0.1667, 0.2447], ["C", 0.3333, 0.5, 0.2447], ["C", 0.5, 0.8333, 0.2447], ["C", 0.5, 0.3333, 0.2447], ["C", 0.6667, 0.6667, 0.2447], ["C", 0.8333, 0.0, 0.2447], ["C", 0.6667, 0.1667, 0.2447], ["C", 0.8333, 0.5, 0.2447], ["C", 0.0, 0.8333, 0.2447], ["C", 0.0, 0.3333, 0.2447], ["H", 0.1667, 0.6667, 0.2692], ["H", 0.3333, 0.0, 0.2692], ["H", 0.1667, 0.1667, 0.2692], ["H", 0.3333, 0.5, 0.2692], ["H", 0.5, 0.8333, 0.2692], ["H", 0.5, 0.3333, 0.2692], ["H", 0.6667, 0.6667, 0.2692], ["H", 0.8333, 0.0, 0.2692], ["H", 0.6667, 0.1667, 0.2692], ["H", 0.8333, 0.5, 0.2692], ["H", 0.0, 0.8333, 0.2692], ["H", 0.0, 0.3333, 0.2692], ["O", 0.9892, 0.9966, 0.6632], ["O", 0.6027, 0.6765, 0.7847], ["O", 0.4706, 0.026, 0.8481], ["Zr", 0.7943, 0.3781, 0.7587], ["O", 0.9902, 0.8849, 0.7188], ["O", 0.817, 0.1905, 0.84], ["Zr", 0.8237, 0.8485, 0.9366], ["O", 0.6788, 0.6734, 0.9101], ["O", 0.6087, 0.1862, 0.7834], ["Zr", 0.2024, 0.04, 0.9335], ["O", 0.0091, 0.3689, 0.9029], ["Zr", 0.0096, 0.3221, 0.6951], ["O", 0.8402, 0.3046, 0.7193], ["O", 0.3318, 0.0176, 0.9013], ["Zr", 0.4305, 0.1672, 0.7565], ["O", 0.0759, 0.679, 0.7859], ["O", 0.7403, 0.9867, 0.7874], ["O", 0.1665, 0.3275, 0.6632], ["O", 0.7157, 0.7811, 0.7301], ["Zr", 0.8344, 0.9458, 0.6948], ["O", 0.9782, 0.1254, 0.7208], ["O", 0.6757, 0.8427, 0.6639], ["O", 0.6642, 0.3496, 0.9623], ["O", 0.0136, 0.5253, 0.9613], ["O", 0.5172, 0.5821, 0.8462], ["O", 0.586, 0.845, 0.8359], ["Zr", 0.4964, 0.2008, 0.8743], ["O", 0.4931, 0.8506, 0.8972], ["Zr", 0.2745, 0.3404, 0.8688], ["O", 0.4391, 0.0313, 0.7226], ["O", 0.6632, 0.1898, 0.9002], ["O", 0.0036, 0.8605, 0.9115], ["O", 0.4527, 0.8644, 0.7876], ["O", 0.4863, 0.4906, 0.6643], ["O", 0.7176, 0.4896, 0.7826], ["O", 0.266, 0.7196, 0.8392], ["Zr", 0.0714, 0.0451, 0.7518], ["O", 0.166, 0.3454, 0.9617], ["Zr", 0.3354, 0.3453, 0.6911], ["Zr", 0.3171, 0.8444, 0.8764], ["O", 0.8088, 0.1535, 0.9614], ["O", 0.5013, 0.0008, 0.6648], ["O", 0.0061, 0.4868, 0.6675], ["O", 0.319, 0.6523, 0.9618], ["O", 0.669, 0.3579, 0.85], ["O", 0.8278, 0.8805, 0.8566], ["O", 0.8314, 0.511, 0.9068], ["Zr", 0.0104, 0.6708, 0.8272], ["O", 0.959, 0.9172, 0.7885], ["O", 0.1112, 0.2329, 0.7807], ["Zr", 0.6275, 0.0539, 0.816], ["O", 0.2438, 0.9789, 0.7681], ["O", 0.8346, 0.6736, 0.9616], ["O", 0.9329, 0.3562, 0.7837], ["Zr", 0.0376, 0.9854, 0.8678], ["O", 0.3386, 0.6806, 0.6643], ["Zr", 0.6353, 0.1698, 0.698], ["Zr", 0.0215, 0.3005, 0.8169], ["O", 0.1189, 0.8604, 0.8532], ["O", 0.1552, 0.8463, 0.9612], ["O", 0.4653, 0.4842, 0.7276], ["O", 0.6005, 0.3077, 0.7297], ["O", 0.4404, 0.3578, 0.7839], ["O", 0.3318, 0.1847, 0.6658], ["O", 0.0784, 0.1685, 0.8459], ["Zr", 0.6515, 0.0406, 0.9312], ["O", 0.839, 0.1614, 0.6662], ["O", 0.1958, 0.4038, 0.7191], ["O", 0.2271, 0.4425, 0.8341], ["O", 0.3987, 0.28, 0.8451], ["O", 0.7695, 0.9583, 0.9075], ["Zr", 0.2894, 0.4008, 0.7603], ["O", 0.1628, 0.7391, 0.7212], ["O", 0.006, 0.0004, 0.9626], ["O", 0.8436, 0.6745, 0.6647], ["Zr", 0.0036, 0.6646, 0.9305], ["O", 0.1674, 0.8227, 0.6658], ["Zr", 0.6257, 0.4689, 0.9317], ["Zr", 0.62, 0.7774, 0.8785], ["O", 0.1657, 0.1489, 0.8988], ["O", 0.4045, 0.7636, 0.7312], ["Zr", 0.1911, 0.4953, 0.9308], ["Zr", 0.5912, 0.4572, 0.8217], ["Zr", 0.3454, 0.8291, 0.6923], ["O", 0.672, 0.8502, 0.9637], ["O", 0.6834, 0.008, 0.717], ["Zr", 0.6583, 0.5766, 0.746], ["O", 0.9803, 0.4834, 0.843], ["O", 0.3309, 0.1707, 0.9643], ["O", 0.1707, 0.6857, 0.9065], ["O", 0.661, 0.3093, 0.6649], ["Zr", 0.601, 0.8667, 0.7505], ["Zr", 0.8539, 0.3573, 0.878], ["Zr", 0.9828, 0.7141, 0.6985], ["O", 0.3239, 0.4986, 0.899], ["Zr", 0.777, 0.8293, 0.8104], ["O", 0.8399, 0.5719, 0.73], ["Zr", 0.3916, 0.6566, 0.8182], ["Zr", 0.2581, 0.7924, 0.7631], ["O", 0.2758, 0.2056, 0.7345], ["O", 0.5137, 0.5055, 0.9632], ["O", 0.4723, 0.3332, 0.9042], ["O", 0.2871, 0.5727, 0.7789], ["O", 0.8102, 0.6548, 0.8277], ["O", 0.5011, 0.0001, 0.9622]]}, "structure_after_r2scan": {"lattice_angstrom": [[9.228, 5.328, 0.0], [-9.228, 5.328, 0.0], [0.0, 0.0, 43.728]], "sites_fractional": [["Si", 0.0005, 0.4966, 0.6292], ["Si", 0.1655, 0.8306, 0.6274], ["Si", 0.9982, 0.9984, 0.6262], ["Si", 0.1662, 0.3304, 0.6249], ["Si", 0.3339, 0.6665, 0.6266], ["Si", 0.3329, 0.1677, 0.6278], ["Si", 0.4994, 0.4983, 0.6266], ["Si", 0.667, 0.8326, 0.6266], ["Si", 0.501, 0.9989, 0.626], ["Si", 0.6653, 0.3292, 0.6276], ["Si", 0.8334, 0.6661, 0.6273], ["Si", 0.8328, 0.1625, 0.6271], ["C", 0.165, 0.6638, 0.6132], ["C", 0.3327, 0.9993, 0.6137], ["C", 0.1665, 0.1644, 0.612], ["C", 0.333, 0.4994, 0.6123], ["C", 0.5001, 0.8323, 0.6122], ["C", 0.5006, 0.3319, 0.6127], ["C", 0.6665, 0.665, 0.6129], ["C", 0.8326, 0.9988, 0.6117], ["C", 0.6676, 0.1646, 0.6125], ["C", 0.8337, 0.4979, 0.6142], ["C", 0.0005, 0.8321, 0.6127], ["C", 0.9987, 0.3311, 0.613], ["Si", 0.1657, 0.6657, 0.5697], ["Si", 0.3329, 1.0, 0.5697], ["Si", 0.1667, 0.166, 0.5691], ["Si", 0.3333, 0.5002, 0.5691], ["Si", 0.5001, 0.8332, 0.5691], ["Si", 0.5002, 0.333, 0.5695], ["Si", 0.6667, 0.6662, 0.5695], ["Si", 0.833, 0.0, 0.569], ["Si", 0.667, 0.1661, 0.5693], ["Si", 0.8336, 0.4996, 0.57], ["Si", 0.0002, 0.833, 0.5694], ["Si", 0.9994, 0.333, 0.5694], ["C", 0.1667, 0.5, 0.5548], ["C", 0.3333, 0.8333, 0.5548], ["C", 0.1667, 1.0, 0.5548], ["C", 0.3333, 0.3333, 0.5548], ["C", 0.5, 0.6667, 0.5548], ["C", 0.5, 0.1667, 0.5548], ["C", 0.6667, 0.5, 0.5548], ["C", 0.8333, 0.8333, 0.5548], ["C", 0.6667, 1.0, 0.5548], ["C", 0.8333, 0.3333, 0.5548], ["C", 0.0, 0.6667, 0.5548], ["C", 0.0, 0.1667, 0.5548], ["Si", 0.1667, 0.5, 0.5115], ["Si", 0.3333, 0.8333, 0.5115], ["Si", 0.1667, 1.0, 0.5115], ["Si", 0.3333, 0.3333, 0.5115], ["Si", 0.5, 0.6667, 0.5115], ["Si", 0.5, 0.1667, 0.5115], ["Si", 0.6667, 0.5, 0.5115], ["Si", 0.8333, 0.8333, 0.5115], ["Si", 0.6667, 1.0, 0.5115], ["Si", 0.8333, 0.3333, 0.5115], ["Si", 0.0, 0.6667, 0.5115], ["Si", 0.0, 0.1667, 0.5115], ["C", 0.1667, 0.6667, 0.4971], ["C", 0.3333, 0.0, 0.4971], ["C", 0.1667, 0.1667, 0.4971], ["C", 0.3333, 0.5, 0.4971], ["C", 0.5, 0.8333, 0.4971], ["C", 0.5, 0.3333, 0.4971], ["C", 0.6667, 0.6667, 0.4971], ["C", 0.8333, 0.0, 0.4971], ["C", 0.6667, 0.1667, 0.4971], ["C", 0.8333, 0.5, 0.4971], ["C", 0.0, 0.8333, 0.4971], ["C", 0.0, 0.3333, 0.4971], ["Si", 0.1667, 0.6667, 0.4539], ["Si", 0.3333, 0.0, 0.4539], ["Si", 0.1667, 0.1667, 0.4539], ["Si", 0.3333, 0.5, 0.4539], ["Si", 0.5, 0.8333, 0.4539], ["Si", 0.5, 0.3333, 0.4539], ["Si", 0.6667, 0.6667, 0.4539], ["Si", 0.8333, 0.0, 0.4539], ["Si", 0.6667, 0.1667, 0.4539], ["Si", 0.8333, 0.5, 0.4539], ["Si", 0.0, 0.8333, 0.4539], ["Si", 0.0, 0.3333, 0.4539], ["C", 1.0, 0.5, 0.4397], ["C", 0.1667, 0.8333, 0.4397], ["C", 0.0, 0.0, 0.4397], ["C", 0.1667, 0.3333, 0.4397], ["C", 0.3333, 0.6667, 0.4397], ["C", 0.3333, 0.1667, 0.4397], ["C", 0.5, 0.5, 0.4397], ["C", 0.6667, 0.8333, 0.4397], ["C", 0.5, 1.0, 0.4397], ["C", 0.6667, 0.3333, 0.4397], ["C", 0.8333, 0.6667, 0.4397], ["C", 0.8333, 0.1667, 0.4397], ["Si", 1.0, 0.5, 0.3964], ["Si", 0.1667, 0.8333, 0.3964], ["Si", 0.0, 0.0, 0.3964], ["Si", 0.1667, 0.3333, 0.3964], ["Si", 0.3333, 0.6667, 0.3964], ["Si", 0.3333, 0.1667, 0.3964], ["Si", 0.5, 0.5, 0.3964], ["Si", 0.6667, 0.8333, 0.3964], ["Si", 0.5, 1.0, 0.3964], ["Si", 0.6667, 0.3333, 0.3964], ["Si", 0.8333, 0.6667, 0.3964], ["Si", 0.8333, 0.1667, 0.3964], ["C", 0.1667, 0.6667, 0.382], ["C", 0.3333, 0.0, 0.382], ["C", 0.1667, 0.1667, 0.382], ["C", 0.3333, 0.5, 0.382], ["C", 0.5, 0.8333, 0.382], ["C", 0.5, 0.3333, 0.382], ["C", 0.6667, 0.6667, 0.382], ["C", 0.8333, 0.0, 0.382], ["C", 0.6667, 0.1667, 0.382], ["C", 0.8333, 0.5, 0.382], ["C", 0.0, 0.8333, 0.382], ["C", 0.0, 0.3333, 0.382], ["H", 0.1667, 0.6667, 0.3575], ["H", 0.3333, 0.0, 0.3575], ["H", 0.1667, 0.1667, 0.3575], ["H", 0.3333, 0.5, 0.3575], ["H", 0.5, 0.8333, 0.3575], ["H", 0.5, 0.3333, 0.3575], ["H", 0.6667, 0.6667, 0.3575], ["H", 0.8333, 0.0, 0.3575], ["H", 0.6667, 0.1667, 0.3575], ["H", 0.8333, 0.5, 0.3575], ["H", 0.0, 0.8333, 0.3575], ["H", 0.0, 0.3333, 0.3575], ["Si", 0.0019, 0.5038, 0.9993], ["Si", 0.1663, 0.836, 0.9995], ["Si", 0.002, 0.0035, 0.0007], ["Si", 0.167, 0.3357, 0.999], ["Si", 0.332, 0.6658, 0.9986], ["Si", 0.3352, 0.1707, 0.0014], ["Si", 0.4997, 0.5012, 1.0], ["Si", 0.665, 0.8364, 0.0011], ["Si", 0.4986, 0.0006, 0.9996], ["Si", 0.6654, 0.3351, 0.9993], ["Si", 0.8329, 0.6676, 0.0005], ["Si", 0.8299, 0.167, 0.9987], ["C", 0.1673, 0.6697, 0.0137], ["C", 0.3327, 0.001, 0.014], ["C", 0.1669, 0.1696, 0.0143], ["C", 0.3333, 0.5009, 0.014], ["C", 0.4976, 0.8335, 0.0139], ["C", 0.501, 0.3359, 0.0148], ["C", 0.6671, 0.6692, 0.0141], ["C", 0.8344, 0.003, 0.0142], ["C", 0.6653, 0.1682, 0.0138], ["C", 0.8341, 0.5016, 0.0136], ["C", 0.9995, 0.8346, 0.0142], ["C", 0.9984, 0.3346, 0.0128], ["Si", 0.1669, 0.6673, 0.0571], ["Si", 0.3332, 0.9997, 0.0574], ["Si", 0.1666, 0.1675, 0.0576], ["Si", 0.3333, 0.5, 0.0572], ["Si", 0.4991, 0.8329, 0.0573], ["Si", 0.5002, 0.3337, 0.0577], ["Si", 0.6667, 0.667, 0.0575], ["Si", 0.8337, 0.0009, 0.0575], ["Si", 0.6664, 0.167, 0.0571], ["Si", 0.8336, 0.5001, 0.0573], ["Si", 0.9998, 0.8332, 0.0576], ["Si", 0.9994, 0.3335, 0.0568], ["C", 0.1667, 0.5, 0.0719], ["C", 0.3333, 0.8333, 0.0719], ["C", 0.1667, 1.0, 0.0719], ["C", 0.3333, 0.3333, 0.0719], ["C", 0.5, 0.6667, 0.0719], ["C", 0.5, 0.1667, 0.0719], ["C", 0.6667, 0.5, 0.0719], ["C", 0.8333, 0.8333, 0.0719], ["C", 0.6667, 1.0, 0.0719], ["C", 0.8333, 0.3333, 0.0719], ["C", 0.0, 0.6667, 0.0719], ["C", 0.0, 0.1667, 0.0719], ["Si", 0.1667, 0.5, 0.1152], ["Si", 0.3333, 0.8333, 0.1152], ["Si", 0.1667, 1.0, 0.1152], ["Si", 0.3333, 0.3333, 0.1152], ["Si", 0.5, 0.6667, 0.1152], ["Si", 0.5, 0.1667, 0.1152], ["Si", 0.6667, 0.5, 0.1152], ["Si", 0.8333, 0.8333, 0.1152], ["Si", 0.6667, 1.0, 0.1152], ["Si", 0.8333, 0.3333, 0.1152], ["Si", 0.0, 0.6667, 0.1152], ["Si", 0.0, 0.1667, 0.1152], ["C", 0.1667, 0.6667, 0.1296], ["C", 0.3333, 0.0, 0.1296], ["C", 0.1667, 0.1667, 0.1296], ["C", 0.3333, 0.5, 0.1296], ["C", 0.5, 0.8333, 0.1296], ["C", 0.5, 0.3333, 0.1296], ["C", 0.6667, 0.6667, 0.1296], ["C", 0.8333, 0.0, 0.1296], ["C", 0.6667, 0.1667, 0.1296], ["C", 0.8333, 0.5, 0.1296], ["C", 0.0, 0.8333, 0.1296], ["C", 0.0, 0.3333, 0.1296], ["Si", 0.1667, 0.6667, 0.1728], ["Si", 0.3333, 0.0, 0.1728], ["Si", 0.1667, 0.1667, 0.1728], ["Si", 0.3333, 0.5, 0.1728], ["Si", 0.5, 0.8333, 0.1728], ["Si", 0.5, 0.3333, 0.1728], ["Si", 0.6667, 0.6667, 0.1728], ["Si", 0.8333, 0.0, 0.1728], ["Si", 0.6667, 0.1667, 0.1728], ["Si", 0.8333, 0.5, 0.1728], ["Si", 0.0, 0.8333, 0.1728], ["Si", 0.0, 0.3333, 0.1728], ["C", 1.0, 0.5, 0.187], ["C", 0.1667, 0.8333, 0.187], ["C", 0.0, 0.0, 0.187], ["C", 0.1667, 0.3333, 0.187], ["C", 0.3333, 0.6667, 0.187], ["C", 0.3333, 0.1667, 0.187], ["C", 0.5, 0.5, 0.187], ["C", 0.6667, 0.8333, 0.187], ["C", 0.5, 1.0, 0.187], ["C", 0.6667, 0.3333, 0.187], ["C", 0.8333, 0.6667, 0.187], ["C", 0.8333, 0.1667, 0.187], ["Si", 1.0, 0.5, 0.2303], ["Si", 0.1667, 0.8333, 0.2303], ["Si", 0.0, 0.0, 0.2303], ["Si", 0.1667, 0.3333, 0.2303], ["Si", 0.3333, 0.6667, 0.2303], ["Si", 0.3333, 0.1667, 0.2303], ["Si", 0.5, 0.5, 0.2303], ["Si", 0.6667, 0.8333, 0.2303], ["Si", 0.5, 1.0, 0.2303], ["Si", 0.6667, 0.3333, 0.2303], ["Si", 0.8333, 0.6667, 0.2303], ["Si", 0.8333, 0.1667, 0.2303], ["C", 0.1667, 0.6667, 0.2447], ["C", 0.3333, 0.0, 0.2447], ["C", 0.1667, 0.1667, 0.2447], ["C", 0.3333, 0.5, 0.2447], ["C", 0.5, 0.8333, 0.2447], ["C", 0.5, 0.3333, 0.2447], ["C", 0.6667, 0.6667, 0.2447], ["C", 0.8333, 0.0, 0.2447], ["C", 0.6667, 0.1667, 0.2447], ["C", 0.8333, 0.5, 0.2447], ["C", 0.0, 0.8333, 0.2447], ["C", 0.0, 0.3333, 0.2447], ["H", 0.1667, 0.6667, 0.2692], ["H", 0.3333, 0.0, 0.2692], ["H", 0.1667, 0.1667, 0.2692], ["H", 0.3333, 0.5, 0.2692], ["H", 0.5, 0.8333, 0.2692], ["H", 0.5, 0.3333, 0.2692], ["H", 0.6667, 0.6667, 0.2692], ["H", 0.8333, 0.0, 0.2692], ["H", 0.6667, 0.1667, 0.2692], ["H", 0.8333, 0.5, 0.2692], ["H", 0.0, 0.8333, 0.2692], ["H", 0.0, 0.3333, 0.2692], ["O", 0.9871, 0.9972, 0.6631], ["O", 0.6046, 0.6694, 0.785], ["O", 0.471, 0.0198, 0.8479], ["Zr", 0.7956, 0.3703, 0.7593], ["O", 0.9876, 0.8789, 0.7184], ["O", 0.8179, 0.1827, 0.8398], ["Zr", 0.826, 0.8465, 0.9369], ["O", 0.6823, 0.6699, 0.9102], ["O", 0.6101, 0.1786, 0.7829], ["Zr", 0.2043, 0.0353, 0.9339], ["O", 0.0124, 0.3656, 0.903], ["Zr", 0.0082, 0.3187, 0.6946], ["O", 0.8399, 0.3006, 0.7192], ["O", 0.3331, 0.013, 0.9012], ["Zr", 0.4316, 0.1626, 0.756], ["O", 0.0751, 0.6694, 0.7864], ["O", 0.7404, 0.9787, 0.7872], ["O", 0.1657, 0.3264, 0.663], ["O", 0.7102, 0.7678, 0.7297], ["Zr", 0.8317, 0.9366, 0.6948], ["O", 0.9762, 0.119, 0.7204], ["O", 0.6752, 0.8407, 0.6636], ["O", 0.664, 0.3468, 0.9621], ["O", 0.0133, 0.5211, 0.9611], ["O", 0.5191, 0.5758, 0.8466], ["O", 0.5894, 0.8387, 0.8357], ["Zr", 0.4985, 0.1946, 0.8742], ["O", 0.4946, 0.844, 0.8971], ["Zr", 0.2806, 0.3369, 0.8691], ["O", 0.4417, 0.0344, 0.7208], ["O", 0.6645, 0.182, 0.9], ["O", 0.0048, 0.856, 0.9116], ["O", 0.4535, 0.8584, 0.7875], ["O", 0.484, 0.4885, 0.6639], ["O", 0.7221, 0.4828, 0.7832], ["O", 0.2691, 0.713, 0.8396], ["Zr", 0.0712, 0.0406, 0.7513], ["O", 0.1659, 0.3413, 0.9617], ["Zr", 0.335, 0.3431, 0.6906], ["Zr", 0.3184, 0.8385, 0.8769], ["O", 0.8099, 0.1516, 0.9612], ["O", 0.5017, 0.9988, 0.6643], ["O", 0.0046, 0.4851, 0.6674], ["O", 0.3203, 0.6515, 0.9616], ["O", 0.6722, 0.3511, 0.85], ["O", 0.8312, 0.8738, 0.8564], ["O", 0.8329, 0.5065, 0.9067], ["Zr", 0.0108, 0.6616, 0.8278], ["O", 0.9593, 0.911, 0.7879], ["O", 0.1132, 0.2267, 0.7807], ["Zr", 0.6283, 0.0469, 0.8158], ["O", 0.2467, 0.9728, 0.7671], ["O", 0.8343, 0.6699, 0.9614], ["O", 0.9345, 0.3461, 0.7836], ["Zr", 0.0411, 0.9808, 0.8678], ["O", 0.3385, 0.6812, 0.664], ["Zr", 0.6375, 0.1682, 0.6971], ["Zr", 0.0235, 0.2944, 0.8175], ["O", 0.1195, 0.853, 0.8531], ["O", 0.1561, 0.8426, 0.9612], ["O", 0.4615, 0.4798, 0.7272], ["O", 0.6025, 0.3078, 0.7301], ["O", 0.4481, 0.3603, 0.7825], ["O", 0.3309, 0.1833, 0.6653], ["O", 0.083, 0.1641, 0.846], ["Zr", 0.6522, 0.0342, 0.9319], ["O", 0.8353, 0.1618, 0.6659], ["O", 0.1918, 0.3975, 0.7194], ["O", 0.2322, 0.4367, 0.8337], ["O", 0.402, 0.2734, 0.8446], ["O", 0.7722, 0.9543, 0.9074], ["Zr", 0.2881, 0.3958, 0.7602], ["O", 0.1622, 0.7348, 0.7212], ["O", 0.0072, 0.9985, 0.9624], ["O", 0.8442, 0.6745, 0.6648], ["Zr", 0.0035, 0.6602, 0.9307], ["O", 0.1669, 0.8212, 0.6657], ["Zr", 0.6253, 0.4658, 0.932], ["Zr", 0.6238, 0.7732, 0.8786], ["O", 0.1696, 0.1435, 0.8986], ["O", 0.4042, 0.7631, 0.7309], ["Zr", 0.193, 0.4921, 0.9314], ["Zr", 0.5951, 0.4525, 0.8221], ["Zr", 0.3453, 0.8288, 0.6919], ["O", 0.6725, 0.8487, 0.9633], ["O", 0.6808, 0.9993, 0.7168], ["Zr", 0.6531, 0.5616, 0.7465], ["O", 0.9817, 0.4737, 0.8431], ["O", 0.3321, 0.1687, 0.964], ["O", 0.1693, 0.68, 0.9064], ["O", 0.6586, 0.3077, 0.6647], ["Zr", 0.6008, 0.8577, 0.7503], ["Zr", 0.8546, 0.351, 0.8788], ["Zr", 0.9807, 0.7065, 0.6988], ["O", 0.3239, 0.4932, 0.8993], ["Zr", 0.7793, 0.8235, 0.8103], ["O", 0.8393, 0.5664, 0.7303], ["Zr", 0.3942, 0.6509, 0.8184], ["Zr", 0.2572, 0.7841, 0.7633], ["O", 0.2755, 0.2008, 0.7345], ["O", 0.512, 0.5025, 0.9628], ["O", 0.4756, 0.3314, 0.9033], ["O", 0.2896, 0.5697, 0.7788], ["O", 0.8118, 0.6478, 0.8277], ["O", 0.5007, 0.9984, 0.962]]}, "definitions": "The barrier for holes is the channel's valence edge less the insulator's, and that for electrons is the insulator's conduction edge less the channel's. By our own rule, the glass's valence edge passes over one filled level for every 20 anions, which in oxides usually puts it 0.2 to 0.7 eV under the highest, and with nitrogen can put it further. Its conduction edge passes over up to as many empty levels that are spread over fewer than ten atoms.", "run_times": ["r²SCAN and HSE06 on the channel's crystal (8 atoms): 8 s on 16 vCPUs (Intel Xeon).", "melt, quench and vibrations of the glass with PET-MAD, 6 runs (99 atoms): 888 to 1,535 s each on 4 vCPUs (AMD EPYC, Intel Xeon).", "r²SCAN relaxation of the glass in the DFT code, 6 runs (99 atoms): 70 to 394 s each on 16 vCPUs (AMD EPYC, Intel Xeon).", "levels of the glass in the DFT code, once with HSE06 and twice with dielectric-dependent PBE0, 6 runs (99 atoms): 195 to 486 s each on 16 vCPUs (AMD EPYC, Intel Xeon).", "melt and quench of the insulator on the channel with PET-MAD, 10 runs (273 atoms): 609 to 1,631 s each on 16 vCPUs (AMD EPYC, Intel Xeon).", "r²SCAN relaxation of the stack in the DFT code, 10 runs (369 atoms): 152 to 483 s each on 16 vCPUs (AMD EPYC, Intel Xeon)."]}